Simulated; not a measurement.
{"material": "amorphous Hf₅₄Si₃₃Al₁₃ oxide", "family": "amorphous high-κ oxides", "design": {"base": "Hf", "second": "Si", "second_percent": 33, "third": "Al", "third_percent": 13, "fourth": null, "fourth_percent": 0, "nitrogen": 0}, "nominal_atomic_percent": {"Al": 4.43, "Hf": 18.4, "O": 65.93, "Si": 11.24}, "method": "One cell of this glass, which learned potentials quenched from the melt and DFT then relaxed. One cell's values scatter about the glass's. Springs kept the hot anions from pairing. So fast a quench leaves more disorder than a real glass has, and the composition may really crystallise or unmix. VASP then calculated the cells in r²SCAN+rVV10 at one k-point, without spin. A cell counts as relaxed if no force is over 0.15 eV/Å. A learned potential proposes how the ions follow a strain or a field, and directions in which it slides are pinned. That can leave one cell's modulus a fifth too high. The moduli are Voigt's averages, an upper bound. Neighbours are counted within 1.32 times the cation's usual distance to its three nearest anions, and their means are over the cations. The mean bond length averages each kind of bond's median. The formation energy is from the elements' crystals and molecules, whose runs had their own cutoff and k-meshes, with no correction. The electrons' responses are plain r²SCAN's. The spectrum is of independent electrons on a finer mesh, with the empty bands raised by HSE06's shift. Tauc's line is fitted where α is 30,000 to 200,000 per cm, and no gap is given where it ends well below the cells' lowest transitions. The index is at 633 nm, from ε∞ in a finite field, with that spectrum's dispersion.", "check_against_measurements": {"summary": "Against measurements on dense films and bulk glasses of oxides and oxynitrides, this method's mean error, and its root-mean-square error in a change, were: density 1% low and 5% (45 cases); Young's modulus 18% low and 21% (29 cases); index 1% high and 3% (34 cases); dielectric constant κ 3% low and 37% (76 cases); Tauc gap 13% low and 23% (31 cases, and 1 with no value). Over amorphous materials of all sorts, they were 1% high and 2% for 50 bond lengths, and 1% high and 13% for 53 coordination numbers. No formation energy or thermal conductivity was compared.", "properties": {"density": {"bar": "met", "least_change_taken_as_resolved": "12%"}, "Young's modulus": {"bar": "missed, with an error in a change of 21% (23% among films), against a bar of 11% and 64% for predicting no change", "least_change_taken_as_resolved": "26%"}, "refractive index": {"bar": "missed, with an error in a change of 4.1% among films, against a bar of 3.5% and 19% for predicting no change", "least_change_taken_as_resolved": "7%"}, "dielectric constant κ": {"bar": "missed, with an error in a change of 37% (45% among films), against a bar of 15% and 90% for predicting no change", "least_change_taken_as_resolved": "57%"}, "Tauc gap": {"bar": "missed, with an error in a change of 23%, against a bar of 9% and 39% for predicting no change", "least_change_taken_as_resolved": "26%"}, "mean bond length": {"bar": "missed, with an error in a change of 2.7% among films, against a bar of 2% and 22% for predicting no change", "least_change_taken_as_resolved": "4%"}, "mean coordination number": {"bar": "missed, with an error in a change of 13% (15% among films), against a bar of 10% and 69% for predicting no change", "least_change_taken_as_resolved": "17%"}}}, "atoms_in_the_cell": {"Al": 4, "Hf": 18, "O": 64, "Si": 11}, "density_g_per_cm3": 6.034, "youngs_modulus_gpa": 113.489, "mean_coordination": 5.182, "mean_bond_length_angstrom": 1.952, "formation_energy_ev_per_atom": -3.379, "bulk_modulus_gpa": 87.105, "shear_modulus_gpa": 44.233, "failures": [], "structure_from_the_learned_potential": {"cubic_cell_side_angstrom": 10.882, "positions_angstrom": {"Al": [[7.432, 9.804, 10.856], [6.906, 1.851, 10.62], [0.961, 9.318, 9.079], [4.978, 4.312, 0.623]], "Hf": [[7.133, 2.137, 5.183], [3.049, 5.884, 2.23], [3.769, 6.699, 5.309], [10.36, 0.431, 6.064], [6.468, 5.193, 3.583], [2.297, 0.935, 3.68], [1.547, 1.165, 8.725], [1.701, 3.073, 0.185], [5.734, 10.321, 3.413], [0.775, 5.495, 4.748], [4.196, 3.112, 6.074], [0.863, 10.792, 0.873], [8.81, 6.152, 7.857], [6.555, 7.938, 6.197], [4.333, 10.372, 6.428], [8.615, 0.596, 2.614], [8.783, 7.989, 2.722], [5.574, 5.335, 8.286]], "O": [[6.432, 9.675, 7.739], [3.445, 7.658, 3.417], [3.222, 2.1, 10.035], [0.26, 2.052, 7.069], [0.481, 1.505, 10.47], [7.9, 2.791, 6.913], [8.273, 2.303, 9.58], [1.042, 5.577, 2.543], [3.184, 4.201, 1.013], [10.537, 3.934, 4.258], [8.391, 8.195, 7.444], [1.377, 3.323, 8.864], [5.693, 3.698, 4.892], [7.534, 4.695, 8.787], [10.12, 10.315, 1.958], [7.507, 0.498, 0.771], [0.487, 4.674, 0.193], [1.757, 1.64, 1.795], [10.871, 9.002, 10.504], [8.631, 10.785, 6.9], [4.868, 3.304, 8.133], [4.965, 5.297, 10.088], [8.316, 8.131, 4.896], [10.275, 7.042, 1.19], [4.467, 8.283, 6.24], [10.072, 6.406, 6.255], [5.64, 7.398, 8.337], [10.411, 7.241, 3.937], [2.832, 2.421, 4.853], [0.359, 10.601, 7.972], [6.111, 9.743, 5.238], [4.065, 9.679, 8.385], [2.347, 9.885, 6.22], [7.621, 6.516, 2.708], [2.916, 7.509, 1.059], [1.965, 10.421, 9.998], [1.308, 8.061, 7.984], [4.219, 5.231, 6.664], [3.436, 1.29, 7.676], [8.463, 9.973, 9.457], [10.744, 9.015, 5.904], [0.645, 0.431, 4.476], [5.69, 1.189, 9.491], [6.656, 1.195, 3.362], [1.788, 7.266, 5.602], [9.603, 2.273, 2.273], [7.954, 3.718, 3.86], [1.137, 4.545, 6.495], [5.747, 6.67, 4.694], [7.612, 9.612, 2.867], [7.147, 6.034, 6.764], [5.079, 5.263, 2.187], [8.415, 8.473, 0.666], [9.462, 4.789, 2.024], [6.136, 3.076, 0.667], [9.456, 6.905, 9.565], [2.175, 9.886, 2.188], [5.928, 9.142, 10.346], [3.92, 10.795, 4.281], [5.42, 1.41, 6.057], [4.745, 9.417, 1.952], [9.805, 4.15, 8.041], [2.783, 5.232, 4.226], [8.903, 1.097, 4.677]], "Si": [[5.375, 8.935, 8.883], [1.433, 8.598, 6.475], [10.758, 5.486, 1.413], [3.32, 8.698, 2.109], [9.808, 7.758, 5.376], [8.321, 3.303, 8.371], [4.412, 1.931, 8.919], [0.441, 3.614, 7.571], [9.428, 3.608, 3.137], [9.725, 7.896, 10.766], [8.089, 9.748, 7.949]]}}, "structure_relaxed_by_dft": {"cubic_cell_side_angstrom": 10.86, "positions_angstrom": {"Al": [[7.389, 9.773, 10.854], [6.908, 1.845, 10.611], [0.983, 9.286, 9.077], [4.984, 4.31, 0.635]], "Hf": [[7.115, 2.136, 5.175], [3.043, 5.867, 2.211], [3.764, 6.696, 5.29], [10.343, 0.42, 6.067], [6.468, 5.184, 3.575], [2.275, 0.922, 3.669], [1.548, 1.16, 8.714], [1.707, 3.061, 0.191], [5.714, 10.314, 3.394], [0.783, 5.489, 4.725], [4.173, 3.132, 6.055], [0.838, 10.761, 0.871], [8.792, 6.135, 7.833], [6.539, 7.93, 6.168], [4.328, 10.367, 6.404], [8.601, 0.581, 2.632], [8.792, 7.996, 2.711], [5.558, 5.326, 8.264]], "O": [[6.396, 9.665, 7.725], [3.429, 7.647, 3.403], [3.221, 2.086, 10.021], [0.267, 2.046, 7.062], [0.472, 1.495, 10.453], [7.891, 2.782, 6.909], [8.28, 2.301, 9.584], [1.039, 5.577, 2.536], [3.195, 4.18, 1.014], [10.527, 3.924, 4.24], [8.361, 8.179, 7.425], [1.39, 3.313, 8.851], [5.677, 3.702, 4.878], [7.522, 4.687, 8.771], [10.081, 10.232, 1.979], [7.484, 0.49, 0.784], [0.507, 4.675, 0.179], [1.745, 1.633, 1.794], [10.835, 8.997, 10.485], [8.606, 10.77, 6.895], [4.857, 3.297, 8.108], [4.971, 5.29, 10.077], [8.305, 8.124, 4.882], [10.254, 7.035, 1.183], [4.455, 8.282, 6.217], [10.049, 6.379, 6.231], [5.624, 7.383, 8.3], [10.41, 7.236, 3.926], [2.817, 2.404, 4.847], [0.367, 10.56, 7.965], [6.107, 9.737, 5.22], [4.022, 9.655, 8.359], [2.335, 9.878, 6.19], [7.651, 6.492, 2.724], [2.894, 7.495, 1.04], [1.971, 10.4, 10.004], [1.32, 8.034, 7.973], [4.202, 5.231, 6.65], [3.428, 1.283, 7.663], [8.426, 9.944, 9.454], [10.716, 8.998, 5.907], [0.615, 0.426, 4.458], [5.698, 1.189, 9.471], [6.645, 1.205, 3.353], [1.783, 7.256, 5.582], [9.589, 2.251, 2.262], [7.949, 3.707, 3.857], [1.156, 4.54, 6.48], [5.74, 6.662, 4.681], [7.574, 9.587, 2.857], [7.127, 6.011, 6.741], [5.079, 5.275, 2.181], [8.37, 8.439, 0.662], [9.445, 4.766, 1.998], [6.131, 3.064, 0.684], [9.437, 6.891, 9.537], [2.152, 9.866, 2.197], [5.893, 9.112, 10.326], [3.911, 10.779, 4.273], [5.401, 1.421, 6.041], [4.722, 9.413, 1.929], [9.798, 4.144, 8.025], [2.796, 5.221, 4.205], [8.879, 1.083, 4.673]], "Si": [[5.333, 8.912, 8.862], [1.431, 8.586, 6.465], [10.738, 5.479, 1.396], [3.302, 8.682, 2.095], [9.792, 7.74, 5.364], [8.318, 3.297, 8.366], [4.411, 1.924, 8.902], [0.456, 3.61, 7.556], [9.416, 3.596, 3.12], [9.688, 7.886, 10.738], [8.055, 9.731, 7.94]]}}, "run_times": ["melt and quench on the learned potential PET-MAD-S 1.6 (with VASP's single points, to correct its pressure), 6 runs (97 to 102 atoms): 6,231 to 6,457 s each on 4 vCPUs (AMD EPYC).", "r²SCAN+rVV10 relaxation in VASP, 6 runs (97 to 102 atoms): 443 to 761 s each on 16 vCPUs (AMD EPYC).", "r²SCAN response to a field in VASP, 4 runs (97 to 102 atoms): 689 to 2,047 s each on 16 vCPUs (AMD EPYC, Intel Xeon).", "r²SCAN+rVV10 force constants in VASP, 4 runs (97 to 102 atoms): 595 to 648 s each on 16 vCPUs (AMD EPYC, Intel Xeon).", "r²SCAN+rVV10 elastic constants in VASP, 6 runs (97 to 102 atoms): 704 to 1,440 s each on 16 vCPUs (AMD EPYC, Intel Xeon).", "HSE06 levels in VASP, 4 runs (97 to 102 atoms): 222 to 338 s each on 16 vCPUs (AMD EPYC, Intel Xeon).", "r²SCAN optical spectrum in VASP, 4 runs (97 to 102 atoms): 472 to 716 s each on 16 vCPUs (AMD EPYC, Intel Xeon).", "r²SCAN response to a field in VASP (again, by damped steps, as the Born charges had missed their sum rule) (97 atoms): 1,391 s on 16 vCPUs (Intel Xeon)."]}